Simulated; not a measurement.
{"formula": "Mg2Ir3Sn", "space_group": "R-3m", "property": "optical response and colour of a metal", "method": {"name": "r²SCAN", "program": "dft", "known_error": "In our tests on 21 metals, its reflectance near 633 nm missed the measured one by 4 percentage points in the median, but by 19 to 28 in copper, TiN and AuAl₂, and in an earlier test by 38 in VN."}, "notes": ["The spectrum is that of independent particles, without local fields or spin–orbit coupling. The free electrons' damping isn't calculated, but taken as 0.1 eV. The transitions between bands are smeared by 0.1 eV, and their lifetimes, which would smooth peaks and dips, are left out.", "A reflectance is a flat surface's at normal incidence, and the colour is that of its mirror reflection in daylight. They and ε are means over polarisations. The film is free-standing and has that mean ε, and the sunlight is AM1.5G. The sphere is far smaller than the wavelength, and a value for a range is a mean over photon energy.", "These are the figures of the magnetic order that is given, and can change much with that order. The plasma energy and colour can be far off if the moments are false.", "The lowest plasmon is taken as the first energy at which ε₁ rises through zero with an ε₂ under 2, or under 5 if that zero is sharp. The strongest peak of energy loss can lie far higher. Over 8 eV ε₁ often grazes zero, so the plasmon can be many eV wide, and another zero could have counted. Its energy hasn't been tested against measurement."], "caution": "The crystal's structure or ground state is in some doubt; see the notes after the results.", "values": {"unscreened_plasma_energy_of_free_electrons_eV": 2.99, "least_unscreened_plasma_energy_over_polarisations_eV": 2.6, "polarisation_of_plasmon_and_onset": "along c", "lowest_plasmon_eV": 16.25, "interband_onset_eV": null, "reflectance_percent": {"450 nm": 59, "550 nm": 61, "633 nm": 61, "650 nm": 61}, "permittivity_at_633_nm": {"ε1": -4.7, "ε2": 25}, "interband_ε2": {"0.5 eV": 90, "0.75 eV": 63, "1 eV": 45, "1.25 eV": 40, "1.5 eV": 28, "2 eV": 25, "3 eV": 11, "5 eV": 5.9}, "plasmonic_quality_−ε1/ε2_at_633_nm": 0.19, "colour_CIELAB": {"L*": 82, "a*": -1, "b*": 2, "C*": 3}, "sunlight_absorbed_by_an_opaque_piece_percent": 38, "daylight_through_a_10_nm_film_percent": 20, "width_of_hyperbolic_range_eV": 0.0, "absorption_of_a_small_sphere_in_water_um2_per_um3": {"400 to 700 nm": 17, "700 to 1350 nm": 4.3}, "mean_interband_ε2_from_800_to_2500_nm": 51}, "structure": {"cell": {"a": 5.406, "c": 12.481}, "sites": [["Mg", "6c", 0, 0, 0.3799], ["Ir", "9d", 0.5, 0, 0.5], ["Sn", "3a", 0, 0, 0]], "relaxed_in": "r²SCAN", "starting_structure": "a guess, made by putting other elements into a known structure and scaling its cell"}, "ground_state": {"method": "r²SCAN", "program": "dft", "energy_above_hull_meV_per_atom": 235, "magnetic_order": "ferromagnetic"}, "notes_on_the_results": {"notes": ["The free electrons' plasma energy is 2.99 eV (2.6 across c and 3.6 along c). The plasmon is given for light polarised along c, where the crystal conducts best. That polarisation's ε₁ first rises through zero at 0.40 eV, but with an ε₂ of 134 that is too damped to count as a plasmon. The lowest zero that is sharp, or has little loss, is the plasmon at 16.25 eV.", "Up to 8 eV, the mean ε₂ of the transitions between bands has a local peak of 8.0 at 5.6 eV. For light polarised along c, the ε₂ of the transitions between bands is already over 1 at 0.3 eV, the lowest energy that is looked at, so no onset is given. A clear window, in which it stays under 1 just above the plasmon, is looked for only where the plasmon lies under 5 eV.", "At 633 nm, by axis, ε is −7.1 + 23i across c and 0.17 + 28i along c. Depending on the polarisation, it reflects 62% across c and 59% along c, a contrast of 3 points.", "The absorption of a small sphere of it in water has no strong, clear peak between 0.5 and 5 eV, but rises to 55 μm² per μm³ by 5 eV. The sphere's plasmon needs ε₁ near −3.5 and a small ε₂.", "From 3.81 eV to 5.81 eV, ε₁ is negative for one polarisation and positive for another, and that is the widest of several such stretches. But to count as hyperbolic it has to be larger in size than ε₂ in both, and no such range is 0.05 eV wide. Within that stretch it comes nearest at 4.84 eV, where ε is 2.7 + 6.0i across c and −2.6 + 6.3i along c.", "The remaining notes are on the crystal's structure and ground state.", "The crystal lies 235 meV per atom above another structure of this formula, one built by analogy with a form of Mg₂Rh₃Sn, in space group P-3m1.", "DFT often gives a metal weak moments that the real one lacks, so this one's may not be real."]}, "run_times": {"this_property": ["r²SCAN single point with independent-particle optics (6 atoms, 1,024 k-points, 91 bands, k·p interpolation between the k-points, spin-polarised): 8.4 min on 4 vCPUs (Intel Xeon)."]}}